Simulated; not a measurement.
{"formula": "Pd2CuAl", "space_group": "P4/mmm", "property": "plasma frequency and Fermi velocity", "method": {"name": "r²SCAN", "program": "The DFT code and BoltzTraP2 26.3.1", "known_error": "In our tests on 28 metals, its plasma frequencies missed the measured ones by 13% in the median and were mostly too high, most of all in the magnets Fe and FeSn, at 1.7 and 2.6 times the measured."}, "notes": ["BoltzTraP2 interpolated the bands from 855 irreducible k-points. The sums over the Fermi surface are at 300 K, without spin–orbit coupling. The plasma frequency is Drude's, unscreened. All electrons are taken to have one mean free path λ, which isn't calculated. Correlations that make electrons heavier are left out."], "caution": "The crystal's structure or ground state is in some doubt; see the notes after the results.", "structure": {"cell": {"a": 3.977, "c": 3.433}, "sites": [["Pd", "2e", 0, 0.5, 0.5], ["Cu", "1a", 0, 0, 0], ["Al", "1c", 0.5, 0.5, 0]], "relaxed_in": "r²SCAN", "starting_structure": "a calculated one from the Open Quantum Materials Database"}, "values": {"plasma_frequency_eV": 4.89, "rms_fermi_velocity_1e5_m_per_s": 8.13, "resistivity_times_mean_free_path_1e-16_ohm_m2": 17.6, "lowest_plasma_frequency_eV": 4.27, "highest_plasma_frequency_eV": 5.94, "resistivity_times_mean_free_path_along_best_axis_1e-16_ohm_m2": 12.6, "resistivity_times_mean_free_path_along_worst_axis_1e-16_ohm_m2": 22.1}, "ground_state": {"method": "r²SCAN", "program": "dft", "energy_above_hull_meV_per_atom": 18, "magnetic_order": "none"}, "notes_on_the_results": {"notes": ["The plasma frequency is 4.27 eV in the ab plane and 5.94 along c, with a root mean square of 4.89. On their own k-mesh, these sums have 0.19 states per eV and atom at the Fermi level.", "The resistivity times λ is 22.1 × 10⁻¹⁶ Ω m² in the ab plane and 12.6 along c, with a harmonic mean of 17.6.", "The remaining notes are on the crystal's structure and ground state.", "The crystal lies 18 meV per atom above another structure of this formula, one from OQMD in space group I4/mmm."]}, "run_times": {"this_property": ["r²SCAN single point with band energies, 5 runs (4 atoms, 784 k-points): from 16 s (bands at 336 k-points) to 27 s (bands at 320 k-points) on 4 vCPUs (Intel Xeon), summing to 1.9 min.", "BoltzTraP2, band interpolation and Boltzmann transport, 3 runs (4 atoms, 3 bands): from 10 s (135 irreducible k-points) to 12 s (855 irreducible k-points) on 4 vCPUs (AMD EPYC), summing to 33 s.", "Together these used 9.7 vCPU-minutes."]}}